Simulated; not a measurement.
{"formula": "La5Zn2Sn", "space_group": "I4/mcm", "property": "a calculation that gave no result", "of": {"calculation": "magnetocrystalline anisotropy", "settings": {"functional": "r2SCAN", "self-consistent": false}}, "method": {"name": "magnetocrystalline anisotropy, for the crystal as relaxed in r²SCAN", "program": "dft"}, "notes": ["The remaining notes are on the crystal's structure and ground state.", "r²SCAN can give a metal moments that are too large, or that the real one lacks, and can choose the wrong order."], "caution": "The crystal's structure or ground state is in some doubt; see the notes after the results.", "structure": {"cell": {"a": 8.633, "c": 13.302}, "sites": [["La", "4c", 0, 0, 0], ["La", "16l", 0.1572, 0.6572, 0.3547], ["Zn", "8h", 0.1377, 0.6377, 0], ["Sn", "4a", 0, 0, 0.25]], "relaxed_in": "r²SCAN", "starting_structure": "a measured one from the Crystallography Open Database"}, "ground_state": {"method": "r²SCAN", "program": "dft", "energy_above_hull_meV_per_atom": 11, "magnetic_order": "ferromagnetic"}, "notes_on_the_results": {"notes": ["The anisotropy is not settled, since the spins' response to spin–orbit coupling could not be solved.", "The remaining notes are on the crystal's structure and ground state.", "Its cell's c ends 7% shorter than in the measured structure from which it began, which is beyond the usual error.", "Spin–orbit coupling takes the ground state's density of states at the Fermi level from 0.73 to 0.34 per eV per atom. So large a change may come from a sharp peak, and is then unreliable."]}, "run_times": {"this_calculation": ["r²SCAN single point with force-theorem magnetic anisotropy, stopped by an error, 2 runs (16 atoms, 75 k-points, spin-polarised): 44 s to 2.7 min each on 16 vCPUs."]}}